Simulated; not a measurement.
{"formula": "SrAl2Ge2", "space_group": "P-3m1", "property": "Raman spectrum", "method": {"name": "harmonic modes at Γ, from force constants by perturbation theory in r²SCAN", "program": "The DFT code, with our own scripts for the modes and their symmetries", "known_error": "In our tests on 8 metals, half of 23 measured Raman lines were met within 2.1%, but three were 13 to 15% off."}, "notes": ["Only a few kinds of bond are examined in naming a mode's motion, so it may also stretch others.", "The lines' areas aren't calculated.", "The k-points can move a metal's low modes far: in our tests a denser mesh raised one by half in one metal, and made a large imaginary one real in another."], "caution": "Some of these results are doubtful; see the notes after them.", "structure": {"cell": {"a": 4.226, "c": 7.472}, "sites": [["Sr", "1a", 0, 0, 0], ["Al", "2d", "1/3", "2/3", 0.3762], ["Ge", "2d", "1/3", "2/3", 0.7265]], "relaxed_in": "r²SCAN", "starting_structure": "a calculated one from the Materials Project"}, "values": {"lines_allowed_by_symmetry": 4, "strongest_line_cm-1": null, "strongest_line_percent_of_area": null, "strongest_line_efficiency_1e-9_per_cm_per_sr": null, "total_efficiency_1e-9_per_cm_per_sr": null, "lines": [{"frequency_cm-1": 83, "symmetry": "Eg", "kinetic_energy_and_motion": "Ge 78%, Al 22%"}, {"frequency_cm-1": 177, "symmetry": "A1g", "kinetic_energy_and_motion": "Ge 92%"}, {"frequency_cm-1": 255, "symmetry": "A1g", "kinetic_energy_and_motion": "Al 92%; stretches Al–Ge"}, {"frequency_cm-1": 310, "symmetry": "Eg", "kinetic_energy_and_motion": "Al 78%, Ge 22%; stretches Al–Ge"}], "optical_modes_by_where_symmetry_allows_them": {"Raman": "2A1g + 2Eg", "infrared": "2A2u + 2Eu"}}, "ground_state": {"method": "r²SCAN", "program": "dft", "energy_above_hull_meV_per_atom": 0, "magnetic_order": "none"}, "notes_on_the_results": {"notes": ["In r²SCAN the crystal has no gap, so any laser would be in resonance.", "A separate calculation of its harmonic spectrum, by frozen waves, found no imaginary mode at its own wavevectors.", "The remaining notes are on the crystal's structure and ground state.", "Learned potentials relaxed some other structures of this formula and put them higher, and DFT didn't calculate them, so one may still be lower.", "The ground state's bands, in r²SCAN, touch or overlap only slightly, and that functional can close a real gap."]}, "run_times": {"this_property": ["r²SCAN DFPT Γ-point phonons with their ground state (5 atoms, 972 k-points): 1.7 min on 16 vCPUs (AMD EPYC)."]}}